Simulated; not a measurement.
{"formula": "YInS3", "space_group": "Ama2", "property": "refractive index and optical absorption", "method": {"name": "r²SCAN+rVV10 by independent particles, moved to HSE06's gap, without excitons, local fields, phonons or spin–orbit coupling", "program": "dft", "known_error": "In our tests on 54 crystals with direct gaps over 1.2 eV, it missed the refractive index measured below the gap by 3% on average, while Abbe numbers were about a quarter too high, and absorption near the edge was often only half the measured."}, "notes": ["Local fields would lower the index and the absorption most for light polarised perpendicular to its layers. In our tests on four layered semiconductors, that index less the one within the layers was 0.2 to 0.6 too high, so a large birefringence may be half the real one, and a small one many times too small or of the wrong sign.", "The onsets share the error of HSE06's gap. In our tests on 150 semiconductors to which it gave 1 to 4 eV, HSE06 missed the measured gap by 0.3 eV on average, and was up to about 1 eV too narrow in ionic ones.", "The remaining notes are on the crystal's structure and ground state.", "The gap in r²SCAN+rVV10 is typically 20 to 30% too narrow, by our tests."], "structure": {"cell": {"a": 4.044, "b": 20.574, "c": 6.527}, "sites": [["Y", "4b", 0.25, 0.1706, 0], ["In", "4b", 0.25, 0.3838, 0.0576], ["S", "4b", 0.25, 0.0697, 0.7198], ["S", "4b", 0.25, 0.2763, 0.2554], ["S", "4b", 0.25, 0.3911, 0.6892]], "relaxed_in": "r²SCAN+rVV10", "starting_structure": "a guess, made by putting other elements into a known structure and scaling its cell"}, "values": {"refractive_index_at_long_wavelengths": 2.28, "electronic_permittivity": 5.2, "refractive_index_at_589_nm": 2.41, "refractive_index_at_589_nm_by_polarisation": {"along a": 2.42, "along b": 2.32, "along c": 2.47}, "birefringence_at_long_wavelengths": 0.125, "birefringence_at_589_nm": 0.147, "abbe_number": 13, "onset_of_direct_absorption_at_1_per_μm_eV": 3.16, "onset_above_band_gap_eV": 0.13, "onset_of_direct_absorption_at_10_per_μm_eV": 3.83, "direct_absorption_at_589_nm_per_μm": 0, "efficiency_of_an_ideal_solar_cell_0.5_μm_thick_by_direct_absorption_percent": 3.2}, "ground_state": {"method": "r²SCAN+rVV10", "program": "dft", "energy_above_hull_meV_per_atom": 71, "magnetic_order": "none"}, "notes_on_the_results": {"notes": ["Every transition is moved up by 0.61 eV, which makes the least direct gap 3.04 eV, as in HSE06. That is also its band gap, to within 0.02 eV.", "The transition across r²SCAN+rVV10's least direct gap, at Γ, is allowed: its Kane energy 2|p|²/m is 1.07 eV, as a mean over polarisations (0.00 along a, 3.2 along b and 0.00 along c).", "Some polarisation reaches 1 per μm at 3.06 eV, and at 3.40 eV all of them do, a spread of 0.34 eV. By axis, it is first reached at 3.31 eV along a, 3.06 eV along b and 3.40 eV along c.", "Up to 10 eV, the mean ε₂, smoothed by 0.1 eV, has peaks of 7.4 at 5.2 eV, 6.5 at 6.1 eV and 7.2 at 7.5 eV.", "Sunlight (AM1.5G) offers 1.7 mA/cm² above the band gap of 3.03 eV, of which a film 500 nm thick on a mirror, with no reflection at its front, absorbs 1.3. With only the radiative loss of a perfect absorber with that gap, a film's efficiency would be 3.2%."]}, "run_times": {"this_property": ["HSE06 single point with band energies (10 atoms, 36 k-points, bands at 3 k-points): 18 s on 16 vCPUs (AMD EPYC).", "r²SCAN+rVV10 single point with independent-particle optics (10 atoms, 60 k-points, 101 bands, k·p interpolation between the k-points): 64 s on 4 vCPUs (AMD EPYC).", "r²SCAN+rVV10 single point with independent-particle optics (10 atoms, 60 k-points, 1 k-point for the optics, 29 empty bands): 35 s on 4 vCPUs (AMD EPYC).", "Together these used 11 vCPU-minutes."]}}